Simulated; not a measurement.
{"property": "how strain changes a hop's barrier", "host": "zinc-blende CdTe", "formula": "CdTe", "defect": "Zn on a site of Cd paired with a vacancy of Cd", "symbol": "Zn_Cd–v_Cd", "method": "Plane-wave PAW DFT, in a supercell of 256 sites with one k-point away from Γ, Gaussian smearing of 0.01 eV and no symmetry, at 0 K and without vibrations, dispersion or spin–orbit coupling. The starts are the lowest form and the highest saddle of the lowest path for long-range travel that a search with elastic bands had found in r²SCAN, without strain and with an older build. That path keeps the vacancy within 6.5 Å of the guest. r²SCAN relaxed the atoms to 0.005 eV/Å without strain, and to 0.01 at each strain of the series. The saddle, to twice those forces, came from a minimum-mode search that tested its curvature and order once but not its ends, and was mostly followed by relaxations across that mode and our own Newton steps along it. HSE06 and PBEsol each moved the atoms again, without strain. Each method has its own lattice and elastic constants, and its cutoff's middle is 450 eV in r²SCAN, 390 eV in HSE06 and 390 eV in PBEsol. Each relaxed cell was searched for lower electronic states. A strained one starts from the unstrained structure and magnetic order, so another form may come lower under strain. Dipoles come from the stress less the perfect supercell's, averaged over the defect's own symmetry. Charged formation energies have Kumagai and Oba's correction, with r²SCAN's static permittivity and its slope in the strain. Their dipoles take the band edge's own slope, in place of the program's estimated offset. A barrier is a plain difference of energies.", "known_error": "This kind missed its check against measurements. The main methods missed five measured migration volumes, all small, by 93% of their mean size on average. Only one was in a host with a gap, germanium, where r²SCAN has the right sign but over twice the size. No saddle's anisotropy was checked. A migration volume can depend on the supercell's size, mostly in oxides and Ge. In r²SCAN a larger supercell changed 13 of 77 migration volumes by over 10% and 0.5 Å³, with a median of 19% among those. Ten of them were among the 32 in oxides, and two among the five in Ge.", "definitions": "Strain and stress are positive in tension. The conventional cell's a lies along x and its b in the plane of x and y, and tensors are listed as xx, yy, zz, yz, xz and xy. The elastic dipole is minus the formation energy's slope in the strain, with the atoms' chemical potentials fixed. The relaxation volume is that energy's slope in the pressure, where 1 Å³ is 6.24 meV/GPa. It's the crystal's change of volume at a fixed number of sites. An atom's listed neighbours are only its nearest, and may leave out bonds that are over about a tenth longer. So these volumes and the series leave out the new site that a vacancy's atom may take elsewhere, which its formation volume and enthalpy would include. A charged defect's values depend on where its electrons go, and have the Fermi level tied to the valence band's top unless they name the conduction band. Where a strain splits either edge, dipoles and slopes take its mean. The barrier is the saddle's energy over the lowest form's, which needn't lie beside it, and leaves out the defect's formation. The migration dipole is the saddle's less the mean over the lowest form's orientations, and a positive migration volume means that pressure raises the barrier. Under biaxial strain the crystal is a film on the named plane with a free face, and under uniaxial stress a bar along the named direction with free sides, both by linear elasticity. Planes or directions that are alike in r²SCAN are listed apart where another method tells them apart. They may be alike only by chance. Otherwise that method's state has less symmetry, or a slight distortion was averaged away in r²SCAN, and then which of them is singled out is arbitrary. Slopes are for the printed orientation under each equivalent plane or direction. The series takes at each sign the one that lowers the energy most, as if the defect could turn, and does so for the form and the saddle separately, so it gives the easiest copy of this hop, which needn't be enough for long-range travel. The barrier's slopes hold only while a strain splits the lowest form's orientations by less than kT.", "notes": ["This charge needn't be the stable one at a given Fermi level.", "At a biaxial strain of +2% in r²SCAN, the saddle may have changed its form, as an atom moved 0.50 Å."], "host_crystal": {"space_group": "F-43m", "a_b_c_Å": {"r²SCAN": [6.557, 6.557, 6.557], "HSE06": [6.564, 6.564, 6.564], "PBEsol": [6.489, 6.489, 6.489]}, "volume_per_atom_Å3": {"r²SCAN": 35.25, "HSE06": 35.35, "PBEsol": 34.16}, "bulk_modulus_GPa": {"r²SCAN": 40, "HSE06": 40, "PBEsol": 41}, "elastic_constants_in_r²SCAN_GPa": {"C11": 52, "C12": 35, "C44": 20}, "band_gap_eV": {"r²SCAN": 1.17, "HSE06": 1.5, "PBEsol": 0.65}, "gap_under_pressure_meV_per_GPa": {"r²SCAN": 79.7, "HSE06": 86.0, "PBEsol": 70.5}}, "lowest_form": {"charge": -2, "net_spin_μB": 0, "structure_in_r²SCAN": {"point_group_within_0.04_Å": "m", "in_words": "One Zn has 4 Te at 2.61 to 2.72 Å, and lies on a site of Cd, which in the perfect crystal has 4 neighbours at a mean 2.84 Å. A site of Cd, which in the perfect crystal has 4 neighbours at a mean 2.84 Å, is empty, with 4 Te at 2.54 to 2.67 Å from its middle.", "nearest_atoms_Å": ["Zn -1.61 -1.61 -0.05", "Te 3.07 3.07 -1.42", "Te 3.08 0.14 1.51", "Te 0.14 3.09 1.51", "Te -0.01 -0.01 -1.33", "Te -3.22 -3.22 -1.50", "Te -0.12 -3.18 1.59", "Te -3.18 -0.12 1.59"]}, "Bader_charges_and_volumes_in_r²SCAN": "Zn +0.61 e and 17.9 Å³; the perfect host's Cd +0.62 e and 24.9 Å³; the perfect host's Te -0.62 e and 45.6 Å³", "elastic_dipole_eV": {"r²SCAN": [-11.0, -11.0, -11.3, 0.1, 0.1, 0.1], "HSE06": [-10.0, -10.0, -10.4, 0.1, 0.1, 0.2], "PBEsol": [-12.9, -12.9, -13.2, 0.1, 0.1, 0.2]}, "relaxation_volume_Å3": {"r²SCAN": -44.1, "HSE06": -41.1, "PBEsol": -50.4}, "relaxation_volume_with_the_Fermi_level_at_the_conduction_band_Å3": {"r²SCAN": -69.7, "HSE06": -68.6, "PBEsol": -73.0}}, "saddle": {"charge": -2, "net_spin_μB": 0, "structure_in_r²SCAN": {"point_group_within_0.04_Å": "m", "in_words": "One Zn lies between the sites, with 1 Te at 2.50 Å and 2 Te at 2.70 Å. A site of Cd, which in the perfect crystal has 4 neighbours at a mean 2.84 Å, is empty, with 2 Te at 2.51 to 2.55 Å, 1 Te at 2.77 Å and 1 Te at 2.94 Å from its middle. A site of Cd, which in the perfect crystal has 4 neighbours at a mean 2.84 Å, is empty, with 2 Te at 2.51 to 2.55 Å, 1 Te at 2.76 Å and 1 Te at 2.94 Å from its middle. The host's other largest moves are Te by 0.33 Å, Te by 0.33 Å and Cd by 0.30 Å.", "nearest_atoms_Å": ["Zn 0.46 -0.46 0.34", "Te -0.22 0.22 -1.97", "Te -3.30 -2.86 -1.63", "Te 2.86 3.30 -1.63", "Te -3.29 0.10 1.33", "Te -0.10 3.29 1.33", "Te -0.15 -2.85 1.45", "Te 2.85 0.15 1.45", "Cd 1.54 -1.54 3.35"]}, "Bader_charges_and_volumes_in_r²SCAN": "Zn +0.65 e and 19.1 Å³", "elastic_dipole_eV": {"r²SCAN": [-10.0, -10.0, -8.0, 0.5, -0.5, -1.8], "HSE06": [-8.8, -8.8, -6.6, 0.5, -0.5, -1.8], "PBEsol": [-13.0, -13.0, -10.5, 0.1, -0.1, -1.7]}, "relaxation_volume_Å3": {"r²SCAN": -37.1, "HSE06": -32.7, "PBEsol": -47.2}, "relaxation_volume_with_the_Fermi_level_at_the_conduction_band_Å3": {"r²SCAN": -62.7, "HSE06": -60.3, "PBEsol": -69.8}}, "hop": {"largest_moves_between_its_ends": "Zn by (3.2, 3.2, 0.0) Å", "barrier_eV": {"r²SCAN": 1.31, "HSE06": 1.34, "PBEsol": 1.33}, "migration_dipole_eV": {"r²SCAN": [1.1, 1.1, 3.1, 0.5, -0.5, -1.8], "HSE06": [1.3, 1.3, 3.5, 0.5, -0.5, -1.8], "PBEsol": [0.0, 0.0, 2.5, 0.1, -0.1, -1.7]}, "migration_volume_Å3": {"r²SCAN": 7.0, "HSE06": 8.3, "PBEsol": 3.2}, "slopes_of_the_barrier": {"meV_per_%_of_biaxial_strain": {"(0 0 1)": {"r²SCAN": 20, "HSE06": 19, "PBEsol": 34}, "(0 1 0), (1 0 0)": {"r²SCAN": -27, "HSE06": -31, "PBEsol": -25}}, "meV_per_%_of_strain_under_uniaxial_stress": {"[1 1 0]": {"r²SCAN": 28, "HSE06": 28, "PBEsol": 34}, "[1 -1 0]": {"r²SCAN": -8, "HSE06": -9, "PBEsol": 0}, "[1 0 -1], [0 1 1]": {"r²SCAN": -19, "HSE06": -21, "PBEsol": -14}, "[0 1 -1], [1 0 1]": {"r²SCAN": -9, "HSE06": -10, "PBEsol": -11}}}, "classical_rates_with_an_assumed_prefactor_of_1e13_per_s": {"at_400_°C": {"log10_of_hops_per_s": {"r²SCAN": 3.2, "HSE06": 3.0, "PBEsol": 3.0}, "factor_at_1_GPa_of_pressure": {"r²SCAN": 0.47, "HSE06": 0.41, "PBEsol": 0.7}, "range_of_the_methods_in_decades": 0.2}}}, "agreement_of_the_methods": "Each of the defect's volumes and slopes has 3 methods. Of the 11 that aren't close to zero, they differ on the sign of 1 (the uniaxial slope for the barrier on [1 -1 0]), and their range is a median 22% of the largest size.", "series_in_r²SCAN": {"hydrostatic_pressure": {"volume_change_%": [-1.5, 0.0, 1.5], "pressure_GPa": [0.63, 0.0, -0.58], "lowest_form": {"mean_distance_from_Zn_to_its_4_nearest_Te_Å": [2.673, 2.687, 2.7], "mean_distance_from_an_empty_site_of_Cd_to_its_neighbours_Å": [2.524, 2.575, 2.626]}, "saddle": {"mean_distance_from_Zn_to_its_3_nearest_Te_Å": [2.631, 2.635, 2.641], "mean_distance_from_an_empty_site_of_Cd_to_its_neighbours_Å": [2.648, 2.69, 2.733]}, "barrier_eV": [1.336, 1.314, 1.283]}, "biaxial_strain_on_(0 0 1)_unless_another_is_named": {"strain_%": [-2.0, -1.0, 0.0, 1.0, 2.0], "stress_GPa": [-0.84, -0.41, 0.0, 0.38, 0.74], "volume_change_per_unit_strain": 0.65, "lowest_form": {"plane": ["(0 1 0)", "(0 1 0)", null, "(0 0 1)", "(0 0 1)"], "mean_distance_from_Zn_to_its_4_nearest_Te_Å": [2.675, 2.681, 2.687, 2.692, 2.697], "mean_distance_from_an_empty_site_of_Cd_to_its_neighbours_Å": [2.535, 2.554, 2.575, 2.603, 2.629]}, "saddle": {"plane": ["(0 0 1)", "(0 0 1)", null, "(0 1 0)", "(0 1 0)"], "mean_distance_from_Zn_to_its_3_nearest_Te_Å": [2.649, 2.639, 2.635, 2.648, 2.68], "mean_distance_from_an_empty_site_of_Cd_to_its_neighbours_Å": [2.647, 2.669, 2.69, 2.708, 2.732]}, "barrier_eV": [1.258, 1.291, 1.314, 1.283, 1.225]}, "uniaxial_stress_along_[1 1 0]_unless_another_is_named": {"strain_%": [-1.0, 0.0, 1.0], "stress_GPa": [-0.4, 0.0, 0.39], "volume_change_per_unit_strain": 0.33, "lowest_form": {"direction": ["[1 0 -1]", null, "[1 1 0]"], "mean_distance_from_Zn_to_its_4_nearest_Te_Å": [2.684, 2.687, 2.688], "mean_distance_from_an_empty_site_of_Cd_to_its_neighbours_Å": [2.564, 2.575, 2.592]}, "saddle": {"direction": ["[1 1 0]", null, "[1 0 -1]"], "mean_distance_from_Zn_to_its_3_nearest_Te_Å": [2.635, 2.635, 2.636], "mean_distance_from_an_empty_site_of_Cd_to_its_neighbours_Å": [2.68, 2.69, 2.702]}, "barrier_eV": [1.286, 1.314, 1.296]}}, "run_times": ["r²SCAN relaxation and search for lower states of the perfect supercell, in the DFT code (256 atoms): 874 s on 32 vCPUs (Intel Xeon).", "r²SCAN relaxation and search for lower states, in the DFT code (255 atoms): 845 s on 32 vCPUs (AMD EPYC 9755).", "r²SCAN relaxations and searches for lower states under strain of the perfect supercell, in the DFT code, 5 runs (256 atoms): 649 to 2,309 s each on 32 vCPUs (AMD EPYC, AMD EPYC 9755).", "r²SCAN relaxations and searches for lower states under strain, in the DFT code (255 atoms): 5,548 s on 32 vCPUs (Intel Xeon 6975P-C).", "r²SCAN saddle search and search for lower states, in the DFT code (255 atoms): 3,288 s on 32 vCPUs (AMD EPYC 9755).", "r²SCAN saddle searches and searches for lower states under strain, in the DFT code (255 atoms): 9,465 s on 32 vCPUs (Intel Xeon 6975P-C).", "HSE06 relaxation and search for lower states of the perfect supercell, in the DFT code (256 atoms): 171 s on one H100.", "HSE06 relaxation and search for lower states, in the DFT code (255 atoms): 177 s on one H100.", "HSE06 saddle search and search for lower states, in the DFT code (255 atoms): 175 s on one H100.", "PBEsol relaxation and search for lower states of the perfect supercell, in the DFT code (256 atoms): 576 s on 32 vCPUs (AMD EPYC 9755).", "PBEsol relaxation and search for lower states, in the DFT code (255 atoms): 772 s on 32 vCPUs (AMD EPYC 9755).", "PBEsol saddle search and search for lower states, in the DFT code (255 atoms): 2,560 s on 32 vCPUs (AMD EPYC 9755)."]}